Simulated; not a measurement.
{"formula": "Sc3Rh", "space_group": "Immm", "property": "electric field gradients and quadrupole couplings", "method": {"name": "r²SCAN", "program": "dft", "known_error": "In our tests on 74 crystals, 83 quadrupole couplings of various elements lay typically 10% from the measured ones, and within 25% four times in five, though small ones can be far off."}, "notes": ["The gradients are for atoms at rest. Vzz is the tensor's principal value of largest size. A coupling is the size of eQVzz/h, for the isotope's tabulated quadrupole moment Q (Stone, IAEA, INDC(NDS)-0833, 2021). A site's number counts its element's sites in the structure's order."], "caution": "Some of these results are doubtful; see the notes after them.", "structure": {"cell": {"a": 3.388, "b": 4.886, "c": 9.878}, "sites": [["Sc", "2a", 0, 0, 0], ["Sc", "4j", 0.5, 0, 0.2951], ["Rh", "2c", 0.5, 0.5, 0]], "relaxed_in": "r²SCAN", "starting_structure": "a calculated one from the Alexandria database"}, "values": {"sites": {"Sc1": {"Vzz_1e21_V_per_m2": -2.13, "asymmetry": 0.34, "Vzz_axis": "along b", "isotope": "45Sc", "quadrupole_coupling_size_MHz": 11.4, "highest_NQR_line_MHz": 2.4}, "Sc2": {"Vzz_1e21_V_per_m2": 3.41, "asymmetry": 0.27, "Vzz_axis": "along b", "isotope": "45Sc", "quadrupole_coupling_size_MHz": 18.1, "highest_NQR_line_MHz": 3.86}, "Rh": {"Vzz_1e21_V_per_m2": -13.2, "asymmetry": 0.3}}}, "ground_state": {"method": "r²SCAN", "program": "dft", "energy_above_hull_meV_per_atom": 32, "magnetic_order": "none"}, "notes_on_the_results": {"notes": ["At Rh, a coarser mesh of k-points may change the gradient by up to a quarter, or by 0.04 × 10²¹ V/m² where it is small.", "The remaining notes are on the crystal's structure and ground state.", "Another structure of this formula, one built by analogy with a form of Y₃Rh, in space group Pnma, lies 23 meV per atom below the crystal."]}, "run_times": {"this_property": ["r²SCAN single point with electric field gradients, 2 runs (4 atoms): 11 s (5,184 k-points) and 21 s (12,288 k-points) on 16 vCPUs (AMD EPYC)."]}}